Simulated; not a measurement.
{"material": "Pa-3 CuS₂(110) on I4/mcm Ta₅Si₃(110)", "family": "joints between two conductors", "design": {"substrate": "Ta5Si3", "film": "CuS2", "fit": 1}, "method": "One abrupt interface between two stoichiometric slabs in vacuum, at 0 K, with the film strained to the substrate. Indices are on the axes of each space group's standard setting. Each crystal was relaxed beforehand in r²SCAN+rVV10 in VASP. The learned potential PET-MAD ranked its faces and endings, and with D3 chose the arrangement, and but for magnetic metals and some other magnets set the film's thinning and inner displacements and each slab's far face, which DFT holds as they are. r²SCAN+rVV10 in our DFT code (PAW, 480 eV, dipole correction) relaxed up to 6 Å on each side of the interface, and the same atoms of each slab alone, for up to three pairs of endings. The values are those of the pair with the highest work of separation less the cost of its two cuts, which is the potential's less what the bare slabs gain in DFT.", "check_against_measurements": {"summary": "The works were compared with published values for 30 pairs. The 6 pairs of solid elements, whose values rest on estimated surface energies, were 0.27 J/m² off (root mean square), but the 24 of a metal on a carbide, nitride or boride, mostly measured as liquid drops and then raised by 28% (the median by which the solid metals' calculated surface energies exceed their liquids' measured surface tensions), were 1.3 J/m² too high on average, and their differences hardly beat predicting none (1.15 against 1.26 J/m²). The work functions of 41 faces, nearly all of elements, were 0.31 eV off, and 0.11 eV too low on average. Works between other compounds, and the distance, are unchecked. About a fifth of the library was added after this comparison: most of its magnets, ordered alloys and semimetals, every crystal of over 24 atoms, and those with Pr, Nd or a noble gas.", "properties": {"work of separation": {"bar": "missed, with an error in a change of 1.18 J/m², against a bar of 0.45 and 1.44 for predicting no change", "least_change_taken_as_resolved": "1.45 J/m²"}, "contact potential": {"bar": "missed, with an error in a change of 0.41 eV, against a bar of 0.30 and 0.82 for predicting no change", "least_change_taken_as_resolved": "0.45 eV"}}}, "warnings": ["Nothing tests how far the two crystals would react in time, or whether this interface could be grown. Other faces, endings or oxygen contents can give very different values."], "caution": "Some of these results are doubtful; see the notes after them.", "substrate": {"formula": "Ta5Si3", "space_group": "I4/mcm", "lattice_lengths_A": [9.935, 9.935, 5.081], "face": "(110)", "cells_in_the_ending": 1, "outer_planes_before_relaxing": "Ta₂, Ta₂Si at 1.0 Å, Si₂ at 2.1 Å", "on_the_relaxed_bare_face": "each element's outermost atom lies at a depth of 0.0 Å for Ta and 0.5 Å for Si", "bare_work_function_eV": 4.25}, "film": {"formula": "CuS2", "space_group": "Pa-3", "lattice_lengths_A": [5.761, 5.761, 5.761], "face": "(110)", "cells_in_the_ending": 1, "outer_planes_before_relaxing": "S, Cu₂S₂ at 0.8 Å, S at 1.6 Å, S at 2.0 Å", "on_the_relaxed_bare_face": "each element's outermost atom lies at a depth of 0.0 Å for S and 1.1 Å for Cu", "note": "The lattice lengths are the unstrained crystal's, and the bare levels the strained film's.", "bare_work_function_eV": 5.45}, "fit": "3 cells of CuS₂(110) on 4 of Ta₅Si₃(110), with [1-11] along [001], in 142.8 Å² and 236 atoms; the film is strained by +1.8% and −0.4% in the plane and −0.3% along its normal", "values": {"work_of_separation_J_per_m2": 4.05, "shortest_distance_across_A": 2.27, "contact_potential_eV": 1.2}, "standard_errors": {"work_of_separation_J_per_m2": 0.09, "contact_potential_eV": 0.06, "shortest_distance_across_A": 0.05}, "definitions": {"work_of_separation_J_per_m2": "The energy to part the interface into two relaxed slabs, with the film still strained.", "shortest_distance_across_A": "The shortest distance between an atom of the substrate and one of the film.", "contact_potential_eV": "The film's work function less the substrate's, on the bare faces that join.", "standard_errors": "Rough allowances for tied endings, a field in a slab, charge in r²SCAN's bands or a semimetal's gap on the k-mesh. They aren't statistical, and leave out the method's own error."}, "search": ["the learned potential PET-MAD, with D3's dispersion, relaxed 30 placings of 3 pairs of endings, and has a work of separation of 4.19 J/m² for this one", "Ta₅Si₃ ends, before relaxing and in one cell of its face, in Ta₂, Ta₂Si at 1.0 Å, Si₂ at 2.1 Å", "CuS₂ ends, before relaxing and in one cell of its face, in S, Cu₂S₂ at 0.8 Å, S at 1.6 Å, S at 2.0 Å"], "other_endings": ["in the same DFT with Ta₅Si₃ ending in Ta₂Si, Ta₂ at 1.1 Å, Ta₂Si₂ at 2.5 Å, which ranks 0.18 J/m² behind: contact potential +1.33 eV and work of separation 3.86 J/m², with a bare work function of 4.12 eV for Ta₅Si₃ and S–Si nearest across (its joined cell's furthest atom, of S, moved 2.08 Å; less sure, for a rearranged joined cell and the start of a reaction or of mixing)", "another pair of endings ties with the first, in this ranking or in the potential's alone, so its values could have come first"], "bonding": "shortest distance across 2.27 Å (S–Si, the film's atom first); contacts within 1.17 times their covalent radii and 0.7 Å of both atoms' shortest: S–Si 2.1 per nm² at 2.27–2.31 Å, S–Ta 21.0 per nm² at 2.30–3.01 Å, Cu–Ta 4.2 per nm² at 2.78–3.07 Å", "structure": {"cell_A": [[-10.161, 0.0, 0.0], [0.0, -14.05, 0.0], [0.0, 0.0, 40.32]], "symbols": "Ta Ta Si Si Ta Ta Si Ta Ta Si Si Ta Ta Si Ta Ta Ta Ta Si Si Ta Ta Si Ta Ta Si Si Ta Ta Si Ta Ta Ta Ta Si Si Ta Ta Si Ta Ta Si Si Ta Ta Si Ta Ta Ta Ta Si Si Ta Ta Si Ta Ta Si Si Ta Ta Si Ta Ta Ta Ta Si Si Ta Ta Si Ta Ta Si Si Ta Ta Si Ta Ta Ta Ta Si Si Ta Ta Si Ta Ta Si Si Ta Ta Si Ta Ta Ta Ta Si Si Ta Ta Si Ta Ta Si Si Ta Ta Si Ta Ta Ta Ta Si Si Ta Ta Si Ta Ta Si Si Ta Ta Si Ta Ta S Cu Cu S S S S Cu Cu S S S S Cu Cu S S S S Cu Cu S S S S Cu Cu S S S S Cu Cu S S S S Cu Cu S S S S Cu Cu S S S S Cu Cu S S S S Cu Cu S S S S Cu Cu S S S S Cu Cu S S S S Cu Cu S S S S Cu Cu S S S S Cu Cu S S S S Cu Cu S S S S Cu Cu S S S S Cu Cu S S S", "substrate_atoms": 128, "positions_from_the_learned_potential_A": [[-1.27, -3.51, 7.35], [-3.81, -3.51, 7.36], [-2.54, -1.23, 7.22], [-2.54, -5.79, 7.22], [-5.08, -1.03, 8.55], [-5.08, -5.99, 8.56], [-5.09, -3.51, 9.58], [-2.54, -4.94, 9.77], [-2.54, -2.09, 9.77], [-3.81, -7.02, 10.68], [-6.35, -7.03, 10.68], [-5.08, -2.06, 11.74], [-5.08, -4.96, 11.74], [-2.54, -3.51, 11.91], [-2.54, -6.01, 12.79], [-2.54, -1.02, 12.79], [-3.81, -3.51, 14.23], [-1.27, -3.51, 14.23], [-5.08, -1.19, 14.23], [-5.08, -5.84, 14.23], [-2.5, -1.01, 15.68], [-2.55, -6.01, 15.69], [-2.58, -3.5, 16.6], [-5.06, -4.96, 16.72], [-5.05, -2.1, 16.74], [-6.4, -7.02, 17.69], [-3.82, -7.01, 17.82], [-2.42, -1.97, 18.8], [-2.54, -4.95, 18.83], [-5.6, -3.58, 18.82], [-5.27, -6.13, 19.88], [-5.11, -1.06, 19.69], [-8.89, -10.54, 7.35], [-1.27, -10.54, 7.36], [-0.0, -8.25, 7.22], [-0.0, -12.82, 7.22], [-2.54, -8.05, 8.55], [-2.54, -13.02, 8.56], [-2.55, -10.53, 9.58], [-0.0, -11.96, 9.77], [-0.0, -9.11, 9.77], [-1.27, -14.05, 10.68], [-3.81, -0.0, 10.68], [-2.54, -9.09, 11.74], [-2.54, -11.99, 11.74], [-10.16, -10.54, 11.91], [-10.16, -13.03, 12.79], [-10.16, -8.04, 12.79], [-1.27, -10.54, 14.23], [-8.89, -10.54, 14.23], [-2.54, -8.21, 14.23], [-2.54, -12.86, 14.23], [-0.03, -8.06, 15.64], [-10.16, -13.03, 15.65], [-0.02, -10.55, 16.49], [-2.57, -11.96, 16.75], [-2.57, -9.1, 16.76], [-3.81, -0.02, 17.7], [-1.23, -14.0, 17.73], [-10.14, -9.12, 18.62], [-10.08, -11.95, 18.67], [-2.15, -10.6, 18.94], [-2.62, -13.18, 19.74], [-2.48, -7.94, 19.82], [-6.35, -3.51, 7.35], [-8.89, -3.51, 7.36], [-7.62, -1.23, 7.22], [-7.62, -5.79, 7.22], [-10.16, -1.03, 8.55], [-10.16, -5.99, 8.56], [-0.01, -3.51, 9.58], [-7.62, -4.94, 9.77], [-7.62, -2.09, 9.77], [-8.89, -7.02, 10.68], [-1.27, -7.03, 10.68], [-0.0, -2.06, 11.74], [-10.16, -4.96, 11.74], [-7.62, -3.51, 11.91], [-7.62, -6.01, 12.79], [-7.62, -1.02, 12.79], [-8.89, -3.51, 14.23], [-6.35, -3.51, 14.23], [-10.16, -1.19, 14.23], [-0.0, -5.84, 14.23], [-7.59, -1.03, 15.65], [-7.64, -6.0, 15.64], [-7.59, -3.53, 16.51], [-0.02, -4.94, 16.77], [-10.12, -2.06, 16.77], [-1.3, -7.03, 17.7], [-8.93, -7.05, 17.67], [-7.66, -2.04, 18.64], [-7.7, -5.02, 18.65], [-0.27, -3.46, 19.0], [-0.01, -6.16, 19.75], [-10.05, -0.76, 19.81], [-3.81, -10.54, 7.35], [-6.35, -10.54, 7.36], [-5.08, -8.25, 7.22], [-5.08, -12.82, 7.22], [-7.62, -8.05, 8.55], [-7.62, -13.02, 8.56], [-7.63, -10.53, 9.58], [-5.08, -11.96, 9.77], [-5.08, -9.11, 9.77], [-6.35, -14.05, 10.68], [-8.89, -0.0, 10.68], [-7.62, -9.09, 11.74], [-7.62, -11.99, 11.74], [-5.08, -10.54, 11.91], [-5.08, -13.03, 12.79], [-5.08, -8.04, 12.79], [-6.35, -10.54, 14.23], [-3.81, -10.54, 14.23], [-7.62, -8.21, 14.23], [-7.62, -12.86, 14.23], [-5.07, -8.02, 15.68], [-5.06, -13.02, 15.65], [-5.08, -10.51, 16.53], [-7.58, -11.98, 16.7], [-7.64, -9.12, 16.72], [-8.85, -14.02, 17.68], [-6.32, -0.0, 17.68], [-5.18, -9.03, 18.69], [-5.11, -11.96, 18.67], [-7.59, -10.57, 18.97], [-7.51, -13.16, 19.75], [-7.7, -7.96, 19.77], [-0.9, -9.88, 33.1], [-6.48, -10.61, 31.75], [-9.8, -8.35, 31.94], [-7.09, -12.86, 32.19], [-5.72, -8.38, 32.2], [-8.44, -6.34, 31.61], [-8.49, -9.95, 31.0], [-2.97, -9.43, 30.24], [-6.47, -7.15, 30.25], [-4.95, -10.82, 30.13], [-0.96, -8.07, 30.11], [-7.77, -8.97, 29.36], [-7.74, -12.48, 29.03], [-9.77, -8.29, 28.15], [-6.39, -10.61, 28.18], [-0.29, -10.65, 28.2], [-9.1, -5.94, 28.19], [-5.03, -8.76, 27.39], [-5.03, -12.27, 26.98], [-6.38, -7.08, 26.13], [-2.99, -9.41, 26.16], [-8.39, -8.49, 26.27], [-7.81, -10.44, 26.33], [-4.46, -11.22, 25.31], [-1.01, -10.14, 24.97], [-6.54, -10.62, 24.44], [-9.65, -8.36, 24.33], [-7.07, -13.02, 24.11], [-5.68, -8.26, 24.19], [-8.55, -6.54, 23.26], [-8.35, -9.95, 23.14], [-2.91, -9.41, 22.45], [-6.53, -7.34, 22.26], [-3.76, -9.98, 20.51], [-0.07, -8.34, 20.94], [-7.03, -9.4, 21.57], [-4.29, -0.51, 33.1], [-9.86, -1.25, 31.75], [-3.02, -13.04, 31.94], [-0.31, -3.5, 32.19], [-9.1, -13.06, 32.2], [-1.67, -11.03, 31.61], [-1.72, -0.58, 31.0], [-6.36, -0.06, 30.24], [-9.86, -11.83, 30.25], [-8.34, -1.45, 30.13], [-4.35, -12.76, 30.11], [-0.99, -13.65, 29.36], [-0.97, -3.11, 29.03], [-3.0, -12.97, 28.15], [-9.78, -1.25, 28.18], [-3.67, -1.28, 28.2], [-2.32, -10.62, 28.19], [-8.42, -13.44, 27.39], [-8.42, -2.9, 26.98], [-9.81, -11.84, 26.18], [-6.32, -0.08, 26.14], [-1.65, -13.18, 26.19], [-1.05, -1.09, 26.2], [-7.68, -1.95, 25.34], [-4.28, -0.74, 24.84], [-9.72, -1.38, 24.52], [-3.09, -12.83, 24.47], [-0.3, -3.57, 23.98], [-9.13, -13.19, 24.22], [-1.8, -11.19, 23.3], [-1.88, -0.98, 21.21], [-6.36, -0.16, 22.33], [-9.82, -11.58, 22.81], [-7.83, -1.3, 21.02], [-4.93, -12.95, 20.98], [-9.59, -12.65, 20.93], [-7.68, -5.19, 33.1], [-3.09, -5.93, 31.75], [-6.41, -3.67, 31.94], [-3.7, -8.18, 32.19], [-2.33, -3.7, 32.2], [-5.06, -1.66, 31.61], [-5.1, -5.26, 31.0], [-9.74, -4.75, 30.24], [-3.08, -2.47, 30.25], [-1.56, -6.14, 30.13], [-7.73, -3.39, 30.11], [-4.38, -4.28, 29.36], [-4.35, -7.79, 29.03], [-6.38, -3.61, 28.15], [-3.0, -5.93, 28.18], [-7.06, -5.97, 28.2], [-5.71, -1.25, 28.19], [-1.65, -4.07, 27.39], [-1.65, -7.58, 26.98], [-3.02, -2.43, 26.1], [-9.74, -4.75, 26.12], [-5.01, -3.79, 26.19], [-4.38, -5.72, 26.2], [-0.89, -6.66, 25.32], [-7.73, -5.43, 24.83], [-2.89, -5.91, 24.47], [-6.38, -3.59, 24.38], [-3.61, -8.1, 24.08], [-2.38, -3.68, 24.06], [-5.14, -1.84, 23.27], [-5.41, -5.46, 22.06], [-10.1, -5.16, 22.37], [-3.18, -2.49, 22.36], [-2.02, -5.82, 21.15], [-8.99, -4.17, 20.61], [-3.9, -3.28, 20.32]], "relaxed_positions_A": [[-1.27, -3.51, 7.35], [-3.81, -3.51, 7.36], [-2.54, -1.23, 7.22], [-2.54, -5.79, 7.22], [-5.08, -1.03, 8.55], [-5.08, -5.99, 8.56], [-5.09, -3.51, 9.58], [-2.54, -4.94, 9.77], [-2.54, -2.09, 9.77], [-3.81, -7.02, 10.68], [-6.35, -7.03, 10.68], [-5.08, -2.06, 11.74], [-5.08, -4.96, 11.74], [-2.54, -3.51, 11.91], [-2.54, -6.01, 12.79], [-2.54, -1.02, 12.79], [-3.81, -3.51, 14.23], [-1.27, -3.51, 14.23], [-5.08, -1.19, 14.23], [-5.08, -5.84, 14.23], [-2.51, -1.01, 15.69], [-2.55, -6.02, 15.71], [-2.56, -3.5, 16.61], [-5.07, -4.99, 16.74], [-5.05, -2.1, 16.75], [-6.4, -7.05, 17.73], [-3.81, -7.02, 17.84], [-2.41, -1.97, 18.83], [-2.56, -4.93, 18.86], [-5.58, -3.59, 18.85], [-5.29, -6.17, 19.91], [-5.1, -1.06, 19.72], [-8.89, -10.54, 7.35], [-1.27, -10.54, 7.36], [-0.0, -8.25, 7.22], [-0.0, -12.82, 7.22], [-2.54, -8.05, 8.55], [-2.54, -13.02, 8.56], [-2.55, -10.53, 9.58], [-0.0, -11.96, 9.77], [-0.0, -9.11, 9.77], [-1.27, -14.05, 10.68], [-3.81, -0.0, 10.68], [-2.54, -9.09, 11.74], [-2.54, -11.99, 11.74], [-10.16, -10.54, 11.91], [-10.16, -13.03, 12.79], [-10.16, -8.04, 12.79], [-1.27, -10.54, 14.23], [-8.89, -10.54, 14.23], [-2.54, -8.21, 14.23], [-2.54, -12.86, 14.23], [-0.03, -8.05, 15.65], [-10.16, -13.04, 15.66], [-0.01, -10.55, 16.51], [-2.58, -11.97, 16.77], [-2.58, -9.1, 16.79], [-3.81, -0.03, 17.71], [-1.23, -14.0, 17.75], [-10.19, -9.12, 18.64], [-10.09, -11.96, 18.7], [-2.22, -10.62, 19.01], [-2.64, -13.21, 19.79], [-2.46, -7.9, 19.88], [-6.35, -3.51, 7.35], [-8.89, -3.51, 7.36], [-7.62, -1.23, 7.22], [-7.62, -5.79, 7.22], [-10.16, -1.03, 8.55], [-10.16, -5.99, 8.56], [-0.01, -3.51, 9.58], [-7.62, -4.94, 9.77], [-7.62, -2.09, 9.77], [-8.89, -7.02, 10.68], [-1.27, -7.03, 10.68], [-0.0, -2.06, 11.74], [-10.16, -4.96, 11.74], [-7.62, -3.51, 11.91], [-7.62, -6.01, 12.79], [-7.62, -1.02, 12.79], [-8.89, -3.51, 14.23], [-6.35, -3.51, 14.23], [-10.16, -1.19, 14.23], [0.0, -5.84, 14.23], [-7.6, -1.02, 15.67], [-7.63, -6.01, 15.65], [-7.59, -3.53, 16.54], [-0.02, -4.95, 16.77], [-10.12, -2.04, 16.78], [-1.3, -7.02, 17.73], [-8.93, -7.04, 17.68], [-7.65, -2.04, 18.69], [-7.67, -5.03, 18.7], [-0.25, -3.47, 18.96], [0.04, -6.14, 19.78], [-10.02, -0.75, 19.86], [-3.81, -10.54, 7.35], [-6.35, -10.54, 7.36], [-5.08, -8.25, 7.22], [-5.08, -12.82, 7.22], [-7.62, -8.05, 8.55], [-7.62, -13.02, 8.56], [-7.63, -10.53, 9.58], [-5.08, -11.96, 9.77], [-5.08, -9.11, 9.77], [-6.35, -14.05, 10.68], [-8.89, -0.0, 10.68], [-7.62, -9.09, 11.74], [-7.62, -11.99, 11.74], [-5.08, -10.54, 11.91], [-5.08, -13.03, 12.79], [-5.08, -8.04, 12.79], [-6.35, -10.54, 14.23], [-3.81, -10.54, 14.23], [-7.62, -8.21, 14.23], [-7.62, -12.86, 14.23], [-5.09, -8.03, 15.69], [-5.07, -13.03, 15.66], [-5.08, -10.52, 16.54], [-7.6, -11.98, 16.71], [-7.64, -9.11, 16.74], [-8.85, -14.01, 17.7], [-6.32, -0.01, 17.68], [-5.14, -9.07, 18.73], [-5.12, -11.99, 18.64], [-7.56, -10.57, 18.96], [-7.48, -13.15, 19.78], [-7.74, -8.0, 19.79], [-0.9, -9.84, 33.17], [-6.48, -10.58, 31.82], [-9.79, -8.32, 32.01], [-7.08, -12.83, 32.27], [-5.71, -8.34, 32.28], [-8.44, -6.31, 31.68], [-8.49, -9.91, 31.07], [-2.97, -9.39, 30.31], [-6.47, -7.12, 30.32], [-4.95, -10.79, 30.2], [-0.96, -8.04, 30.18], [-7.76, -8.93, 29.43], [-7.74, -12.44, 29.1], [-9.77, -8.26, 28.22], [-6.39, -10.58, 28.25], [-0.29, -10.62, 28.27], [-9.09, -5.9, 28.26], [-5.03, -8.72, 27.46], [-5.03, -12.23, 27.06], [-6.4, -7.04, 26.18], [-2.99, -9.38, 26.24], [-8.4, -8.47, 26.33], [-7.8, -10.42, 26.39], [-4.46, -11.2, 25.39], [-1.0, -10.12, 25.01], [-6.52, -10.65, 24.46], [-9.66, -8.29, 24.36], [-7.06, -13.01, 24.17], [-5.68, -8.28, 24.24], [-8.56, -6.48, 23.27], [-8.36, -9.9, 23.22], [-2.85, -9.31, 22.53], [-6.48, -7.38, 22.27], [-3.72, -9.9, 20.61], [-0.06, -8.32, 20.97], [-7.02, -9.43, 21.61], [-4.29, -0.47, 33.17], [-9.86, -1.21, 31.82], [-3.02, -13.0, 32.01], [-0.31, -3.46, 32.27], [-9.1, -13.03, 32.28], [-1.67, -10.99, 31.68], [-1.71, -0.54, 31.07], [-6.36, -0.03, 30.31], [-9.85, -11.8, 30.32], [-8.33, -1.42, 30.2], [-4.34, -12.72, 30.18], [-0.99, -13.62, 29.43], [-0.96, -3.07, 29.1], [-2.99, -12.94, 28.22], [-9.78, -1.21, 28.25], [-3.67, -1.25, 28.27], [-2.32, -10.58, 28.26], [-8.42, -13.41, 27.46], [-8.42, -2.87, 27.06], [-9.81, -11.82, 26.25], [-6.32, -0.07, 26.22], [-1.65, -13.16, 26.26], [-1.04, -1.07, 26.26], [-7.69, -1.92, 25.41], [-4.26, -0.7, 24.88], [-9.74, -1.38, 24.52], [-3.06, -12.8, 24.48], [-0.3, -3.55, 24.01], [-9.13, -13.19, 24.27], [-1.81, -11.15, 23.35], [-1.87, -1.01, 21.24], [-6.35, -0.12, 22.35], [-9.81, -11.57, 22.86], [-7.8, -1.27, 21.05], [-4.94, -12.95, 20.97], [-9.54, -12.63, 20.97], [-7.67, -5.16, 33.17], [-3.09, -5.89, 31.82], [-6.41, -3.63, 32.01], [-3.7, -8.14, 32.27], [-2.33, -3.66, 32.28], [-5.05, -1.63, 31.68], [-5.1, -5.23, 31.07], [-9.74, -4.71, 30.31], [-3.08, -2.43, 30.32], [-1.56, -6.1, 30.2], [-7.73, -3.35, 30.18], [-4.38, -4.25, 29.43], [-4.35, -7.76, 29.1], [-6.38, -3.57, 28.22], [-3.0, -5.89, 28.25], [-7.06, -5.93, 28.27], [-5.71, -1.22, 28.26], [-1.64, -4.04, 27.46], [-1.64, -7.55, 27.06], [-3.01, -2.4, 26.16], [-9.73, -4.74, 26.19], [-5.02, -3.76, 26.26], [-4.38, -5.69, 26.27], [-0.88, -6.63, 25.39], [-7.73, -5.39, 24.85], [-2.91, -5.89, 24.49], [-6.38, -3.52, 24.41], [-3.61, -8.08, 24.18], [-2.39, -3.66, 24.12], [-5.14, -1.79, 23.32], [-5.36, -5.5, 22.11], [-10.14, -5.14, 22.38], [-3.22, -2.5, 22.41], [-2.01, -5.78, 21.17], [-8.99, -4.09, 20.62], [-3.91, -3.26, 20.34]], "largest_force_eV_per_A": 0.037}, "notes_on_the_results": {"warnings": ["The joined cell has rearranged, moving an atom of S in CuS₂ by 2.2 Å, and another search could end elsewhere.", "The crystals have begun to react or mix, and the values include that. These atoms have lost at least half of their shortest bonds to their own crystal, and are bonded to the other: 3 S of CuS₂ (from S to Si) and 7 S of CuS₂ (from S to Ta)."]}, "run_times": ["structure search with the learned potential PET-MAD and D3 (236 atoms): 706 s on 16 vCPUs (AMD EPYC).", "r²SCAN+rVV10 relaxation of a slab in our DFT code, 5 runs (108 to 236 atoms): 81 to 934 s each on 16 vCPUs (AMD EPYC).", "r²SCAN+rVV10 single point of a slab in our DFT code, 2 runs (236 atoms): 252 to 271 s each on 60 vCPUs (Intel Xeon).", "r²SCAN+rVV10 single point of a slab in our DFT code, 3 runs (108 to 128 atoms): 106 to 143 s each on 16 vCPUs (AMD EPYC, Intel Xeon)."]}